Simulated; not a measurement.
{"series": "O on N in AlN", "what_changes": "the dopant's concentration, and with it the shape of its ordered array", "about": "These values are gathered from the members' own records, and the series may have further members that aren't given here. A pair of members is compared in the methods that have both. The methods disagree on it if two put it in opposite orders, each by more than any stated margin, and it's otherwise too close to tell if one is within that margin. Signs are counted likewise. A percentage is null where the mean size is within the margin. Agreement between methods doesn't show that they're right.", "quantities": [{"quantity": "free electrons for each dopant, with holes negative", "methods_and_checks": ["Plane-wave PAW calculations in VASP 6.6.1 (our patched build) of ordered supercells with the undoped lattice, on r²SCAN's structures (with rVV10 in a layered host), with no spin–orbit coupling. Our own script unfolds their bands onto the host's."], "members": [{"member": "1.39% of the N sites (6.7×10²⁰ cm⁻³)", "note": "In HSE06 its carriers are neither clearly free nor clearly bound. In r²SCAN and TASK its effect on the Fermi level is uncertain.", "r²SCAN": 1.0, "TASK": 1.0, "LAK": 1.0}, {"member": "2.78% of the N sites (1.3×10²¹ cm⁻³)", "HSE06": 1.0, "r²SCAN": 1.0, "TASK": 1.0, "LAK": 1.0}, {"member": "6.25% of the N sites (3.0×10²¹ cm⁻³)", "note": "In HSE06 and TASK its carriers are neither clearly free nor clearly bound. In r²SCAN its effect on the Fermi level is uncertain. In HSE06 and TASK a band edge isn't well defined.", "r²SCAN": 1.0, "LAK": 1.0}], "agreement": {"margin": 0.15, "all methods": {"on_each_member's_sign": {"agree": 3, "disagree": 0}, "on_each_pair's_order": {"agree": 0, "disagree": 0, "too_close_to_tell": 3}}, "LAK against r²SCAN": {"on_each_member's_sign": {"agree": 3, "disagree": 0}, "on_each_pair's_order": {"agree": 0, "disagree": 0, "too_close_to_tell": 3}, "mean_difference": 0.0, "mean_absolute_difference_as_percent_of_the_mean_size": 0.0, "mean_absolute_difference_in_changes_between_members_as_percent_of_their_mean_size": null}, "TASK against r²SCAN": {"on_each_member's_sign": {"agree": 2, "disagree": 0}, "on_each_pair's_order": {"agree": 0, "disagree": 0, "too_close_to_tell": 1}, "mean_difference": 0.0, "mean_absolute_difference_as_percent_of_the_mean_size": 0.0, "mean_absolute_difference_in_changes_between_members_as_percent_of_their_mean_size": null}}}, {"quantity": "the change in the gap between the host's band edges, at the undoped lattice, in eV", "methods_and_checks": ["Plane-wave PAW calculations in VASP 6.6.1 (our patched build) of ordered supercells with the undoped lattice, on r²SCAN's structures (with rVV10 in a layered host), with no spin–orbit coupling. Our own script unfolds their bands onto the host's. None of these functionals has the carriers' dynamical screening, which narrows a real doped crystal's gap, and only the hybrid has part of their exchange. The gap's narrowing by carriers missed our check: for Si in β-Ga₂O₃ and Zn in GaAs, HSE06 gave only about 12% of that inferred from measurements, and the meta-GGAs about 5%. For 11 isovalent dopants in tetrahedral hosts and In₂O₃, HSE06's change of gap, with the lattice free, always had the measured sign, and a median error of 0.02 eV, or 18% (15 to 34% in the meta-GGAs). It missed our check on the differences between one host's dopants. The array's shape matters. For 147 dopants in two shapes of cell, scaled to one concentration, r²SCAN's change of gap differed by a median of 0.012 eV (28% of it), and for one in ten by over 0.04 eV, or more than its own size. The edges are the host's own, at Γ and at Γ, and each is the mean of any states that the dopant splits, at one k-point of the cell. Its own states, a split-off one or another valley may lie further into the gap."], "members": [{"member": "1.39% of the N sites (6.7×10²⁰ cm⁻³)", "note": "In HSE06 its carriers are neither clearly free nor clearly bound. In r²SCAN and TASK its effect on the Fermi level is uncertain.", "HSE06": -0.215, "r²SCAN": -0.142, "TASK": -0.167, "LAK": -0.169}, {"member": "2.78% of the N sites (1.3×10²¹ cm⁻³)", "HSE06": -0.341, "r²SCAN": -0.218, "TASK": -0.263, "LAK": -0.263}, {"member": "6.25% of the N sites (3.0×10²¹ cm⁻³)", "note": "In HSE06 and TASK its carriers are neither clearly free nor clearly bound. In r²SCAN its effect on the Fermi level is uncertain. In HSE06 and TASK a band edge isn't well defined.", "r²SCAN": -0.52, "LAK": -0.634}], "agreement": {"margin": 0.01, "all methods": {"on_each_member's_sign": {"agree": 3, "disagree": 0}, "on_each_pair's_order": {"agree": 3, "disagree": 0}}, "LAK against r²SCAN": {"on_each_member's_sign": {"agree": 3, "disagree": 0}, "on_each_pair's_order": {"agree": 3, "disagree": 0}, "mean_difference": -0.062, "mean_absolute_difference_as_percent_of_the_mean_size": 21.1, "mean_absolute_difference_in_changes_between_members_as_percent_of_their_mean_size": 23.0}, "HSE06 against r²SCAN": {"on_each_member's_sign": {"agree": 2, "disagree": 0}, "on_each_pair's_order": {"agree": 1, "disagree": 0}, "mean_difference": -0.098, "mean_absolute_difference_as_percent_of_the_mean_size": 54.4, "mean_absolute_difference_in_changes_between_members_as_percent_of_their_mean_size": 65.8}, "TASK against r²SCAN": {"on_each_member's_sign": {"agree": 2, "disagree": 0}, "on_each_pair's_order": {"agree": 1, "disagree": 0}, "mean_difference": -0.035, "mean_absolute_difference_as_percent_of_the_mean_size": 19.4, "mean_absolute_difference_in_changes_between_members_as_percent_of_their_mean_size": 26.3}}}, {"quantity": "the Fermi level's depth into the conduction band, in eV", "methods_and_checks": ["Plane-wave PAW calculations in VASP 6.6.1 (our patched build) of ordered supercells with the undoped lattice, on r²SCAN's structures (with rVV10 in a layered host), with no spin–orbit coupling. Our own script unfolds their bands onto the host's. The rise of the absorption edge, or of the Fermi level over the valence edge, missed our check: for 10 donors in oxides and GaN, HSE06's was always above the measured one, by a median of 0.24 eV, or 82%, and the meta-GGAs' by 0.23 to 0.29 eV. It had the right order in 39 of the 41 pairs of one lab's samples that differ by over 0.05 eV. Between two shapes of cell, for 120 donors and acceptors in r²SCAN, the dopant's effect on the Fermi level differed by a median of 0.006 eV (2% of its depth), and for one in ten by over 0.04 eV (9%). Its effect on the mass differed by under 4% of the mass for nine in ten."], "members": [{"member": "1.39% of the N sites (6.7×10²⁰ cm⁻³)", "note": "In HSE06 its carriers are neither clearly free nor clearly bound. In r²SCAN and TASK its effect on the Fermi level is uncertain.", "TASK": 0.708}, {"member": "6.25% of the N sites (3.0×10²¹ cm⁻³)", "note": "In HSE06 and TASK its carriers are neither clearly free nor clearly bound. In r²SCAN its effect on the Fermi level is uncertain. In HSE06 and TASK a band edge isn't well defined."}]}, {"quantity": "the electrons' optical mass, in free electron masses", "methods_and_checks": ["Plane-wave PAW calculations in VASP 6.6.1 (our patched build) of ordered supercells with the undoped lattice, on r²SCAN's structures (with rVV10 in a layered host), with no spin–orbit coupling. Our own script unfolds their bands onto the host's. The masses missed our check against measured plasma energies: for 10 pairs of host and dopant, HSE06's median error was 32%, and the meta-GGAs' 19 to 34%. In HSE06, Mo in In₂O₃ got no mass, and counts as a miss. P in Ge was within 1%, Sn in In₂O₃ about 10% too light, C in GaAs 45% too heavy, and Nb in SrTiO₃ 65% too light. Two labs' masses for Al in ZnO themselves differ by a factor of 1.8. Between two shapes of cell, for 120 donors and acceptors in r²SCAN, the dopant's effect on the Fermi level differed by a median of 0.006 eV (2% of its depth), and for one in ten by over 0.04 eV (9%). Its effect on the mass differed by under 4% of the mass for nine in ten."], "members": [{"member": "1.39% of the N sites (6.7×10²⁰ cm⁻³)", "note": "In HSE06 its carriers are neither clearly free nor clearly bound. In r²SCAN and TASK its effect on the Fermi level is uncertain.", "r²SCAN": 0.57, "TASK": 0.58}, {"member": "6.25% of the N sites (3.0×10²¹ cm⁻³)", "note": "In HSE06 and TASK its carriers are neither clearly free nor clearly bound. In r²SCAN its effect on the Fermi level is uncertain. In HSE06 and TASK a band edge isn't well defined.", "r²SCAN": 0.558, "LAK": 0.565}]}, {"quantity": "the electrons' optical mass over that of the undoped host's rigid bands with as many, less one, in %", "methods_and_checks": ["Plane-wave PAW calculations in VASP 6.6.1 (our patched build) of ordered supercells with the undoped lattice, on r²SCAN's structures (with rVV10 in a layered host), with no spin–orbit coupling. Our own script unfolds their bands onto the host's. Between two shapes of cell, for 120 donors and acceptors in r²SCAN, the dopant's effect on the Fermi level differed by a median of 0.006 eV (2% of its depth), and for one in ten by over 0.04 eV (9%). Its effect on the mass differed by under 4% of the mass for nine in ten."], "members": [{"member": "1.39% of the N sites (6.7×10²⁰ cm⁻³)", "note": "In HSE06 its carriers are neither clearly free nor clearly bound. In r²SCAN and TASK its effect on the Fermi level is uncertain.", "r²SCAN": 26.0, "TASK": 28.0}, {"member": "6.25% of the N sites (3.0×10²¹ cm⁻³)", "note": "In HSE06 and TASK its carriers are neither clearly free nor clearly bound. In r²SCAN its effect on the Fermi level is uncertain. In HSE06 and TASK a band edge isn't well defined.", "r²SCAN": 2.0, "LAK": 2.0}]}, {"quantity": "the rise of the vertical absorption edge with electrons, at the undoped lattice, in eV", "methods_and_checks": ["Plane-wave PAW calculations in VASP 6.6.1 (our patched build) of ordered supercells with the undoped lattice, on r²SCAN's structures (with rVV10 in a layered host), with no spin–orbit coupling. Our own script unfolds their bands onto the host's. None of these functionals has the carriers' dynamical screening, which narrows a real doped crystal's gap, and only the hybrid has part of their exchange. The rise of the absorption edge, or of the Fermi level over the valence edge, missed our check: for 10 donors in oxides and GaN, HSE06's was always above the measured one, by a median of 0.24 eV, or 82%, and the meta-GGAs' by 0.23 to 0.29 eV. It had the right order in 39 of the 41 pairs of one lab's samples that differ by over 0.05 eV."], "members": [{"member": "1.39% of the N sites (6.7×10²⁰ cm⁻³)", "note": "In HSE06 its carriers are neither clearly free nor clearly bound. In r²SCAN and TASK its effect on the Fermi level is uncertain.", "TASK": 0.621}, {"member": "6.25% of the N sites (3.0×10²¹ cm⁻³)", "note": "In HSE06 and TASK its carriers are neither clearly free nor clearly bound. In r²SCAN its effect on the Fermi level is uncertain. In HSE06 and TASK a band edge isn't well defined."}]}, {"quantity": "the change in the gap once the lattice is free, in eV", "methods_and_checks": ["Plane-wave PAW calculations in VASP 6.6.1 (our patched build) of ordered supercells with the undoped lattice, on r²SCAN's structures (with rVV10 in a layered host), with no spin–orbit coupling. Our own script unfolds their bands onto the host's. None of these functionals has the carriers' dynamical screening, which narrows a real doped crystal's gap, and only the hybrid has part of their exchange. The gap's narrowing by carriers missed our check: for Si in β-Ga₂O₃ and Zn in GaAs, HSE06 gave only about 12% of that inferred from measurements, and the meta-GGAs about 5%. For 11 isovalent dopants in tetrahedral hosts and In₂O₃, HSE06's change of gap, with the lattice free, always had the measured sign, and a median error of 0.02 eV, or 18% (15 to 34% in the meta-GGAs). It missed our check on the differences between one host's dopants. The array's shape matters. For 147 dopants in two shapes of cell, scaled to one concentration, r²SCAN's change of gap differed by a median of 0.012 eV (28% of it), and for one in ten by over 0.04 eV, or more than its own size. The edges are the host's own, at Γ and at Γ, and each is the mean of any states that the dopant splits, at one k-point of the cell. Its own states, a split-off one or another valley may lie further into the gap. To that is added the undoped host's change of gap, in r²SCAN, under the strain that would free the doped cell."], "members": [{"member": "2.78% of the N sites (1.3×10²¹ cm⁻³)", "HSE06": -0.383, "r²SCAN": -0.261, "TASK": -0.305, "LAK": -0.306}, {"member": "6.25% of the N sites (3.0×10²¹ cm⁻³)", "note": "In HSE06 and TASK its carriers are neither clearly free nor clearly bound. In r²SCAN its effect on the Fermi level is uncertain. In HSE06 and TASK a band edge isn't well defined.", "r²SCAN": -0.586, "LAK": -0.7}], "agreement": {"margin": 0.01, "all methods": {"on_each_member's_sign": {"agree": 2, "disagree": 0}, "on_each_pair's_order": {"agree": 1, "disagree": 0}}, "LAK against r²SCAN": {"on_each_member's_sign": {"agree": 2, "disagree": 0}, "on_each_pair's_order": {"agree": 1, "disagree": 0}, "mean_difference": -0.0795, "mean_absolute_difference_as_percent_of_the_mean_size": 18.8, "mean_absolute_difference_in_changes_between_members_as_percent_of_their_mean_size": 21.2}}}, {"quantity": "the lattice's mean linear strain over the dopants' density, in Å³", "methods_and_checks": ["r²SCAN in VASP 6.6.1 (our patched build): the stress of an ordered supercell, relaxed at the undoped lattice, over the host's stiffness. Against measured lattices, for 17 dopants in Si, Ge, diamond, GaAs, GaSb and two oxides, the median error in the strain over the dopants' density was 0.25 Å³, or 9%, with every sign right, which passed our check. In those oxides, Nb's in SrTiO₃ was 1% too large, and Sn's in In₂O₃ 37% too small. It has no layered host. "], "members": [{"member": "2.78% of the N sites (1.3×10²¹ cm⁻³)", "r²SCAN": 1.37}, {"member": "6.25% of the N sites (3.0×10²¹ cm⁻³)", "note": "In HSE06 and TASK its carriers are neither clearly free nor clearly bound. In r²SCAN its effect on the Fermi level is uncertain. In HSE06 and TASK a band edge isn't well defined.", "r²SCAN": 1.08}]}]}